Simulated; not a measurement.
{"formula": "RaLaCo2O5", "space_group": "C2/m", "property": "band gap", "method": {"name": "HSE06, without phonons or spin–orbit coupling, but for the values that name the coupling", "program": "dft", "known_error": "In our tests on 44 magnetic insulators of 3d metals, HSE06 missed the measured gap, mostly an edge of absorption, by 0.7 eV on average, and was usually too wide."}, "notes": ["The least direct gap is taken within one spin.", "HSE06's band edges were sought on its k-mesh, at points where the ground state's bands lie at or near their edges, and where its own levels pointed to a narrower gap. So a place that symmetry doesn't fix is usually taken from those bands, and is only rough.", "That is with the moments along c, and is only an estimate, since a magnet's band edges may be other states in the two methods.", "Coordinates of k are in the reciprocal axes of the conventional cell.", "The remaining notes are on the crystal's structure and ground state.", "One compound that might be among its lowest competing phases, Ra₈Co₇O₂₁ (structure by analogy, space group Fdd2, with 72 atoms in its primitive cell), went uncalculated, so the energy above the hull may be too low.", "Nearly all the compounds of Ra from which the hull is built are copies of like elements' compounds, so a missing competing phase is likelier than usual.", "r²SCAN+U can choose the wrong magnetic order, or give one to a crystal that really has none.", "With a U, an order of the d orbitals can distort a crystal far more than it really does."], "caution": "The crystal's structure or ground state is in some doubt; see the notes after the results.", "values": {"band_gap_eV": 2.24, "gap_type": "between opposite spins", "valence_top_at": "zone-boundary point k = (0, 1, 0)", "conduction_bottom_at": "zone-boundary point k = (0, 0, 0.5)", "least_direct_gap_eV": 2.76, "least_direct_gap_at": "near k = (0, 0.56, 0)", "band_gap_with_spin_orbit_eV": 2.23, "sizes_of_the_largest_moments_within_atomic_spheres_μB": {"Co": 2.87, "O": 0.19}}, "structure": {"cell": {"a": 7.98, "b": 8.158, "c": 7.768, "beta": 90.18}, "sites": [["Ra", "4g", 0, 0.2439, 0], ["La", "4h", 0, 0.2457, 0.5], ["Co", "4i", 0.2541, 0, 0.7472], ["Co", "4i", 0.2638, 0, 0.25], ["O", "4i", 0.0293, 0, 0.6924], ["O", "4i", 0.2526, 0, 0.995], ["O", "4i", 0.4799, 0, 0.6912], ["O", "8j", 0.2475, 0.2366, 0.302]], "relaxed_in": "r²SCAN+U (U = 2.3 eV on Co)", "starting_structure": "a calculated one, made by putting other elements into a structure from the Materials Project or the Crystallography Open Database, with its cell estimated from like compounds, by learned potentials and a fit to DFT's volumes"}, "ground_state": {"method": "r²SCAN+U", "program": "dft", "energy_above_hull_meV_per_atom": 0, "band_gap_eV": 1.2, "band_gap_with_spin_orbit_eV": 1.2, "magnetic_order": "ferrimagnetic"}, "notes_on_the_results": {"notes": ["The valence top is in the majority spin, and the conduction bottom in the other.", "The gap with spin–orbit coupling is HSE06's, less the 0.01 eV that the coupling takes from the gap in r²SCAN+U on this structure.", "The remaining notes are on the crystal's structure and ground state.", "The crystal's relaxation began in space group Pmmm with 9 atoms in the primitive cell, and didn't keep that symmetry.", "Against the structure on which the magnetic orders were first compared, the lowest one's relaxation strains the crystal by up to 2.6% and shifts atoms by up to 0.23 Å."]}, "run_times": {"this_property": ["HSE06 single point with band energies (18 atoms, 36 k-points, bands at 10 k-points, spin-polarised): 2.3 min on 32 vCPUs (Intel Xeon)."]}}